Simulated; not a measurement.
{"formula": "Sc5In2Al", "space_group": "I4/mmm", "property": "relaxed structure and formation energy", "method": {"name": "r²SCAN", "program": "dft", "known_error": "On alloys and other crystals with few anions or none in our tests, it missed measured formation enthalpies by 0.05 eV per atom and volumes by 1.5% on average. Its competing phases and elements may have used any of our builds. Put on one zero, their energies agreed within 0.13 meV per atom in nine of ten, but about one magnetic run in fifty ended in another state."}, "notes": ["A learned potential took the relaxation's first steps, and DFT finished it. No distortion of lower symmetry was looked for, except any that an order of spins or orbitals brings, so the crystal may be unstable against one.", "The hull is built from a list of measured and predicted phases of these elements, in the same method. Most of those were relaxed by a learned potential and then loosely by DFT, which in a few left the potential's cell as it was.", "In our tests the cohesive energies of 22 transition metals missed by 0.4 eV per atom on average, and a compound carries its elements' errors in proportion.", "The states at the Fermi level are averaged over about 0.1 eV.", "A label such as Sc1 counts that element's sites, in the structure's order.", "The formation energy is relative to hcp Sc (ferromagnetic in r²SCAN, unlike the real metal; the moments lower that metal by about 40 meV per Sc atom), tetragonal In and fcc Al.", "Our list of phases has no other structure of this formula, so none was compared.", "r²SCAN can give a metal moments that are too large, or that the real one lacks, and can choose the wrong order."], "caution": "Some of these results are doubtful; see the notes after them.", "values": {"formation_energy_eV_per_atom": -0.393, "energy_above_hull_meV_per_atom": 84, "cohesive_energy_eV_per_atom": 3.96, "band_gap_eV": 0.0, "states_at_fermi_level_per_eV_per_atom": 0.6, "unenhanced_sommerfeld_coefficient_mJ_per_K2_per_mol_of_atoms": 1.42, "density_g_per_cm3": 4.49, "volume_Å3_per_atom": 22.24, "magnetic_order": "ferromagnetic", "kind_of_order_is_decided_in_this_method": false, "net_moment_μB_per_formula_unit": 3.45, "dimensions_of_bonding": 3, "is_polar": false, "nearest_neighbours_Å": {"Sc–In": 3.08, "Sc–Al": 3.13, "Sc–Sc": 3.13}, "neighbours": {"Sc1": "8 Sc at 3.13 Å and 4 Al at 3.25 Å [cuboctahedron]", "Sc2": "4 In (2 at 3.08 and 2 at 3.12 Å), 6 Sc (2 at 3.13 and 4 at 3.25 Å) and 2 Al at 3.13 Å [cuboctahedron]", "In": "8 Sc (4 at 3.08 and 4 at 3.12 Å) and 4 In at 3.25 Å [cuboctahedron]", "Al": "12 Sc (8 at 3.13 and 4 at 3.25 Å) [cuboctahedron]"}, "lowest_mixture_of_other_formulas": [{"formula": "Sc2In", "space_group": "P6_3/mmc", "share_of_atoms": 0.75, "formation_energy_eV_per_atom": -0.477, "structure_is_from": "the Materials Project"}, {"formula": "ScAl", "space_group": "Pbam", "share_of_atoms": 0.25, "formation_energy_eV_per_atom": -0.479, "structure_is_from": "OQMD"}], "energy_above_that_mixture_meV_per_atom": 84}, "structure": {"cell": {"a": 4.596, "c": 16.846}, "sites": [["Sc", "2a", 0, 0, 0], ["Sc", "8g", 0, 0.5, 0.1265], ["In", "4e", 0, 0, 0.2486], ["Al", "2b", 0, 0, 0.5]], "relaxed_in": "r²SCAN", "before_relaxation": {"source": "a calculated one from the Alexandria database", "space_group": "I4/mmm", "cell": {"a": 4.59, "c": 16.859}, "sites": [["Sc", "2a", 0, 0, 0], ["Sc", "8g", 0, 0.5, 0.1253], ["In", "4e", 0, 0, 0.2494], ["Al", "2b", 0, 0, 0.5]]}}, "notes_on_the_results": {"notes": ["Another state ties with parallel spins, which are shown by convention.", "The magnetic order is undecided, since the lowest states are too close to rank with confidence."]}, "run_times": {"relaxation_and_ground_state": ["The learned potential PET-MAD, first guess at the structure, which DFT may not use (8 atoms): 11 s on 4 vCPUs (AMD EPYC).", "r²SCAN single point, 11 runs (8 atoms): from 10 s (243 k-points, light settings) to 61 s (243 k-points, spin-polarised, light settings) on 4 vCPUs (Intel Xeon), summing to 5.3 min.", "r²SCAN single point, 8 runs (16 atoms, spin-polarised): from 9 s to 27 s (both of those: 128 k-points, light settings) on 16 vCPUs (Intel Xeon), summing to 2.3 min.", "r²SCAN relaxation, 2 runs (8 atoms, spin-polarised): 12 s (243 k-points, 6 steps) and 26 s (512 k-points, 5 steps) on 16 vCPUs (Intel Xeon).", "r²SCAN single point with band energies (8 atoms, 512 k-points, bands at 127 k-points, spin-polarised): 29 s on 16 vCPUs (Intel Xeon).", "Together these used 76 vCPU-minutes."]}}